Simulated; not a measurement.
{"formula": "Pd6ZnAs2", "space_group": "C2/m", "property": "Bader charges", "method": {"name": "r²SCAN, with Bader's analysis of the density", "program": "our DFT code", "known_error": "In our tests on over 100 crystals, our DFT code's and VASP's mean charges of an element differed by 0.01 e in the median, and by about 0.3 e at most, in perchlorates, where our DFT code's match a calculation with all the electrons."}, "notes": ["Sites are numbered by element in the order of the structure's list, and are given only where an element's atoms differ by 0.05 e or more.", "A Bader charge is not an oxidation state: in a salt it's usually smaller, and in an alloy it also counts how the atoms share the space.", "Our own script averages the atoms' charges, and gives any maximum of the density on a bond between two like atoms of a non-metal or metalloid to those atoms.", "Electrons between the atoms, as in an electride, count as an atom's unless the density has a maximum there."], "values": {"mean_charges_e": {"Pd": -0.15, "Zn": 0.61, "As": 0.16}, "charges_of_unlike_sites_e": {"Pd1": -0.14, "Pd2": -0.12, "Pd3": -0.2}, "mean_basin_volumes_Å3": {"Pd": 16.0, "Zn": 10.7, "As": 14.6}}, "structure": {"cell": {"a": 13.161, "b": 4.311, "c": 5.162, "beta": 112.01}, "sites": [["Pd", "4i", 0.1139, 0, 0.5393], ["Pd", "4i", 0.2181, 0, 0.1415], ["Pd", "4i", 0.4449, 0, 0.1956], ["Zn", "2a", 0, 0, 0], ["As", "4i", 0.349, 0, 0.6699]], "relaxed_in": "r²SCAN", "starting_structure": "a calculated one from the Alexandria database"}, "ground_state": {"method": "r²SCAN", "program": "our DFT code", "energy_above_hull_meV_per_atom": 116, "magnetic_order": "none"}, "run_times": {"this_property": ["Our DFT code, r²SCAN single point with Bader charges (9 atoms, 768 k-points): 14 s on 16 vCPUs (AMD EPYC)."]}}